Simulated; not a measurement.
{"formula": "Mn2B", "space_group": "Fddd", "property": "pair of antisites", "of": {"defect": "B and Mn on each other's sites", "charge": 0}, "method": {"name": "r²SCAN supercell, relaxed in a fixed cell", "program": "dft", "known_error": "It wasn't checked against measurement; in our tests larger cells changed it by up to 0.52 eV, and may change it by more where the two atoms aren't neighbours or leave their sites."}, "notes": ["Those differ slightly, which adds to the error of any difference between the runs, and can by itself fail a check.", "Two nearby atoms of unlike elements, from among B and Mn, were exchanged in an antiferromagnetic supercell of 108 atoms that repeats every 9.6 Å, and all atoms were relaxed in the fixed cell.", "An element's sites are numbered in the order in which the structure lists them.", "The remaining notes are on the crystal's structure and ground state.", "r²SCAN can give a metal moments that are too large, or that the real one lacks, and can choose the wrong order."], "structure": {"origin_choice": 2, "cell": {"a": 4.152, "b": 7.274, "c": 14.564}, "sites": [["Mn", "16f", 0.125, 0.2936, 0.125], ["Mn", "16g", 0.125, 0.125, 0.5436], ["B", "16g", 0.125, 0.125, 0.0003]], "relaxed_in": "r²SCAN", "starting_structure": "a calculated one from the Open Quantum Materials Database"}, "values": {"energy_to_exchange_two_nearby_atoms_eV": 3.54}, "ground_state": {"method": "r²SCAN", "program": "dft", "energy_above_hull_meV_per_atom": 37, "magnetic_order": "antiferromagnetic"}, "notes_on_the_results": {"notes": ["The cheapest pair is B–Mn2 (2.17 Å), whose exchange takes 3.54 eV.", "The mean distance to the atoms that were nearest to each site goes from 2.17 to 2.39 Å with Mn on B's site (7 Mn and 3 B, which end at 2.02 to 2.80 Å) and from 2.22 to 2.19 Å with B on Mn2's site (2 Mn and 3 B, which end at 1.79 to 3.08 Å). Those atoms are each site's nearest before the swap, and needn't be so afterwards. The distances that shorten by 0.4 Å or more, to under 3.6 Å, are 1 B–Mn from 2.69 to 2.15 Å, 1 Mn–Mn from 3.66 to 2.81 Å, 1 Mn–Mn from 3.65 to 2.93 Å, 2 Mn–Mn from 3.66 to 3.14 Å, 1 Mn–Mn from 3.66 to 3.23 Å, 1 B–Mn from 3.82 to 3.28 Å and 1 more, which may include new bonds. In all, 1 B and 1 Mn move by 0.7 to 0.8 Å.", "The exchanged atoms' moments: Mn −1.5 μB, against +0.0 on its own site. Each is counted in a sphere whose size follows the atom's shortest bond, so part of a change can come from that. It has a net moment of 1.42 μB.", "A learned potential (PET-OMat) gave DFT its first guesses. It also pushed the atoms around this pair to look for other minima, and the lowest that it reached in that way led DFT to a higher form. Also relaxed: B–Mn1 (2.18 Å), 0.03 eV higher; B–Mn2 (2.17 Å) from a pushed guess, 0.05 eV higher; B–Mn2 (2.19 Å), 0.20 eV higher. Part of that comparison is only on the relaxation's coarser k-points."]}, "run_times": {"this_property": ["The learned potential PET-OMat, relaxations of a supercell with an antisite pair (108 atoms, 3 defect positions): 53 s on 16 vCPUs (Intel Xeon).", "r²SCAN relaxation in a fixed cell, 4 runs (108 atoms, 16 k-points, spin-polarised): from 11 min (7 steps) to 51 min (38 steps) on 16 vCPUs (AMD EPYC), summing to 1.8 h.", "r²SCAN single point, 3 runs (spin-polarised): from 14 s (12 atoms, 144 k-points) to 4.8 min (108 atoms, 16 k-points) on 16 vCPUs (AMD EPYC), summing to 5.6 min.", "r²SCAN single point, with its SCF unconverged, 3 runs (108 atoms, 16 k-points, spin-polarised): 53 to 81 min each on 16 vCPUs (AMD EPYC), summing to 3.4 h.", "r²SCAN single point, 3 runs (108 atoms, 16 k-points, spin-polarised): 49 to 93 min each on 32 vCPUs, summing to 3.5 h.", "r²SCAN single point, 3 runs (108 atoms, 144 k-points, spin-polarised): 20 to 22 min each on 32 vCPUs (Intel Xeon), summing to 63 min.", "r²SCAN relaxation in a fixed cell (108 atoms, 16 k-points, spin-polarised, 5 steps): 5.0 min on 16 vCPUs (AMD EPYC).", "Together these used 232 vCPU-hours.", "Its runs, timed or not, include those on the perfect crystal."]}}